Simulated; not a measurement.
{"formula": "Zn2GaCr3Te8", "space_group": "R-3m", "property": "altermagnetism and spin splitting", "method": {"name": "r²SCAN+rVV10", "program": "dft", "known_error": "Its classing of a given order agreed with a second analysis for all 137 antiferromagnets in our tests, so it is as sure as the calculated order and structure."}, "notes": ["The values leave out spin–orbit coupling.", "The remaining notes are on the crystal's structure and ground state.", "The ground state's band edges weren't searched for again with spin–orbit coupling, so its gap with that may be too wide. The ground state's two gaps alone don't show whether spin–orbit coupling has inverted the bands.", "r²SCAN+rVV10 can give a metal moments that are too large, or that the real one lacks, and can choose the wrong order."], "caution": "The crystal's structure or ground state is in some doubt; see the notes after the results.", "values": {"is_altermagnet": false, "largest_spin_moment_within_a_sphere_μB": 3.12}, "structure": {"cell": {"a": 8.078, "c": 19.641}, "sites": [["Zn", "6c", 0, 0, 0.377], ["Ga", "3a", 0, 0, 0], ["Cr", "9d", 0.5, 0, 0.5], ["Te", "6c", 0, 0, 0.2417], ["Te", "18h", 0.156, 0.844, 0.0884]], "relaxed_in": "r²SCAN+rVV10", "starting_structure": "a calculated one, made by putting other elements into a structure from the Materials Project or the Crystallography Open Database and relaxing it with the learned potential PET-OMat"}, "ground_state": {"method": "r²SCAN+rVV10", "program": "dft", "energy_above_hull_meV_per_atom": 37, "magnetic_order": "antiferromagnetic"}, "notes_on_the_results": {"notes": ["In the calculated order, spins are parallel out to 4.04 Å, and opposed in all of the Cr–Cr pairs at 6.95 Å and in none at 7.00 Å. The real crystal's pattern can be another.", "It isn't an altermagnet, since a translation takes one spin's atoms to the other's, which makes the two spins' bands the same at every k-point. None of the orders that were searched is one.", "The remaining notes are on the crystal's structure and ground state.", "The ground state's bands, in r²SCAN+rVV10, touch or overlap only slightly, and that functional can close a real gap."]}}